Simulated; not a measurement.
{"formula": "Li4NiMoO6", "space_group": "C2", "property": "refractive index and optical absorption", "method": {"name": "r²SCAN+U by independent particles, moved to HSE06's gap, without excitons, local fields, phonons or spin–orbit coupling", "program": "dft", "known_error": "We have no test on magnets, and in our tests on 54 other crystals with direct gaps over 1.2 eV, it missed the refractive index measured below the gap by 3% on average."}, "notes": ["In a magnet one shift for all transitions is crude, and those within an ion's own shell, which colour many such crystals, are missing.", "The onsets share the error of HSE06's gap. In our tests on 44 magnetic insulators of 3d metals, HSE06 missed the measured gap, mostly an edge of absorption, by 0.7 eV on average, and was usually too wide.", "Coordinates of k are in the reciprocal axes of the conventional cell.", "The remaining notes are on the crystal's structure and ground state.", "In our tests on oxides of divalent Mn or Ni, the gap in r²SCAN with a U was mostly too narrow, by up to 1.8 eV.", "r²SCAN+U can choose the wrong magnetic order, or give one to a crystal that really has none."], "caution": "The crystal's structure or ground state is in some doubt; see the notes after the results.", "structure": {"cell": {"a": 5.081, "b": 8.781, "c": 5.069, "beta": 109.78}, "sites": [["Li", "2a", 0, 0, 0], ["Li", "2a", 0, 0.3196, 0], ["Li", "2a", 0, 0.6686, 0], ["Li", "2b", 0, 0.162, 0.5], ["Ni", "2b", 0, 0.8292, 0.5], ["Mo", "2b", 0, 0.4955, 0.5], ["O", "4c", 0.2294, 0.6529, 0.7354], ["O", "4c", 0.2324, 0.4938, 0.2711], ["O", "4c", 0.2372, 0.3424, 0.7345]], "relaxed_in": "r²SCAN+U (U = 2.4 eV on Ni and 2.7 eV on Mo)", "starting_structure": "a calculated one from the Open Quantum Materials Database"}, "values": {"refractive_index_at_long_wavelengths": 2.18, "electronic_permittivity": 4.75, "refractive_index_at_589_nm": 2.29, "refractive_index_at_589_nm_by_polarisation": {"nearly perpendicular to the ab plane": 2.21, "along b": 2.32, "at 7° from a": 2.35}, "birefringence_at_long_wavelengths": 0.111, "birefringence_at_589_nm": 0.145, "abbe_number": 12, "onset_of_direct_absorption_at_1_per_μm_eV": 3.15, "onset_above_band_gap_eV": 0.17, "onset_of_direct_absorption_at_10_per_μm_eV": 3.36, "direct_absorption_at_589_nm_per_μm": 0, "efficiency_of_an_ideal_solar_cell_0.5_μm_thick_by_direct_absorption_percent": 3.1}, "ground_state": {"method": "r²SCAN+U", "program": "dft", "energy_above_hull_meV_per_atom": 37, "magnetic_order": "ferromagnetic", "kind_of_order_is_decided_in_this_method": false}, "notes_on_the_results": {"notes": ["Every transition is moved up by 0.89 eV, which makes the least direct gap 3.06 eV, as in HSE06. The band gap in HSE06 is 2.98 eV, and without phonons nothing is absorbed between the two.", "The transition across r²SCAN+U's least direct gap, at the zone-boundary point k = (0, 1, 0), is weak: its Kane energy 2|p|²/m is 0.16 eV, as a mean over polarisations. The first transition at that point whose mean Kane energy is 1 eV or more lies 2.25 eV higher.", "Some polarisation reaches 1 per μm at 3.10 eV, and at 3.27 eV all of them do, a spread of 0.17 eV. The first polarisation lies at 3° from a and the last nearly perpendicular to the ab plane, 82° apart.", "Up to 10 eV, the mean ε₂, smoothed by 0.1 eV, has 5 peaks, of which the lowest in energy and the most prominent are 2.3 at 3.5 eV, 5.6 at 4.6 eV, 5.2 at 5.5 eV and 7.3 at 9.3 eV.", "Sunlight (AM1.5G) offers 1.9 mA/cm² above the band gap of 2.98 eV, of which a film 500 nm thick on a mirror, with no reflection at its front, absorbs 1.3 by direct transitions. With only the radiative loss of a perfect absorber with that gap, a film's efficiency would be 3.1%.", "The remaining notes are on the crystal's structure and ground state.", "The magnetic order is undecided, since the lowest states are too close to rank with confidence.", "The gap depends on the order: in r²SCAN+U and on the same k-points, another state, with opposed spins and no net moment, has a gap that is 0.19 eV wider."]}, "run_times": {"this_property": ["HSE06 single point with band energies (12 atoms, 4×4×4 k-mesh, bands at 2 k-points, spin-polarised): 17 s on 16 vCPUs (AMD EPYC).", "r²SCAN+U single point with independent-particle optics (12 atoms, 450 k-points, 79 bands, k·p interpolation between the k-points, spin-polarised): 36 s on 16 vCPUs (AMD EPYC).", "r²SCAN+U single point with independent-particle optics (12 atoms, 450 k-points, 1 k-point for the optics, 26 empty bands, spin-polarised): 32 s on 16 vCPUs (AMD EPYC).", "Together these used 23 vCPU-minutes."]}}